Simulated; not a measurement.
{"formula": "Pd2HfAl", "space_group": "Fm-3m", "property": "sound speeds, the Debye temperature, and rough estimates of the thermal conductivity", "method": {"name": "Christoffel's equation for sound, starting from the crystal as relaxed in PBE", "program": "dft", "run_in": "PBE", "by_quantity": ["Debye temperature, longitudinal speed of sound, transverse speed of sound: PBE, from the elastic constants"], "in_general": "The elastic constants, from strained cells in the ground state's own method, give the speeds and the Debye temperature. Cahill's model gives the conductivity of a glass, and Slack's formula a rough one for the crystal, with no scattering calculated and the anharmonicity guessed from Poisson's ratio. In our test on 51 measured crystals, with r²SCAN's elastic constants, Slack's was typically off by a factor of 2.6, either way. The ground state's own program gives the stresses. Our own scripts fit the elastic constants to them, and apply the published formulas."}, "caution": "Some of these results are doubtful; see the notes after them.", "values": {"longitudinal_sound_speed_of_a_polycrystal_in_km/s": 4.15, "shear_sound_speed_of_a_polycrystal_in_km/s": 1.33, "Debye_mean_of_the_sound_speeds_in_km/s": 1.52, "highest_sound_speed_in_any_direction_in_km/s": 4.19, "lowest_sound_speed_in_any_direction_in_km/s": 1.22, "acoustic_impedance_of_a_polycrystal_in_MRayl": 43.3, "Debye_temperature_from_the_elastic_constants_in_K": 177, "least_lattice_thermal_conductivity_at_300_K_by_Cahill's_model_in_W/(m_K)": 0.54, "lattice_thermal_conductivity_at_300_K_by_Slack's_formula_in_W/(m_K)": null}, "structure": {"cell": {"a": 6.433}, "sites": [["Pd", "8c", 0.25, 0.25, 0.25], ["Hf", "4a", 0, 0, 0], ["Al", "4b", 0.5, 0.5, 0.5]], "relaxed_in": "PBE", "starting_structure": "a calculated one from the Materials Project"}, "notes_on_the_results": {"notes": ["Sound, from the elastic constants by the DFT code's PBE: in a polycrystal 4.15 km/s lengthwise and 1.33 in shear, from a bulk modulus of 155 GPa, a shear modulus of 18.5 GPa and a density of 10.44 g/cm³. Its acoustic impedance is 43.3 MRayl.", "The three waves' speeds in km/s are 4.10, 1.42 and 1.42 along a. Over all directions they range from 1.22 to 4.19.", "Debye temperature: 177 K, from a mean speed of 1.52 km/s, which is over the single crystal's directions and weights the slowest waves most.", "Cahill's model gives 0.54 W/(m K) at 300 K for the conductivity that its lattice would have as a glass, which is roughly the least that it could have.", "In PBE it is a metal, whose electrons carry and scatter heat, so Slack's estimate is left out.", "A strain moves atoms by up to 0.07 Å, so a constant may depend on the strain's size."]}, "run_times": {"this_calculation": ["PBE relaxation in a fixed cell for the elastic constants, 2 runs (4 atoms, 16×16×16 k-mesh, 5 steps): 36 to 50 s each on 16 vCPUs.", "PBE relaxation in a fixed cell for the elastic constants (4 atoms, 16×16×16 k-mesh, 1 step): 6 s on 4 vCPUs (Intel Xeon).", "PBE single point for the elastic constants (4 atoms, 16×16×16 k-mesh): 4 s on 4 vCPUs (Intel Xeon).", "Together these used 24 vCPU-minutes."]}}